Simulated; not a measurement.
{"formula": "La6SeBr8", "space_group": "R-3", "property": "band gap", "method": {"name": "HSE06, without phonons or spin–orbit coupling", "program": "dft", "known_error": "In our tests HSE06 closed several narrow gaps, of up to 0.3 eV, and an optical one of 0.75 eV. A zero can also be false where the real crystal has a lower symmetry."}, "notes": ["The calculation keeps the crystal's symmetry, so it could miss a gap that needs orbitals or charges to order, or atoms to pair."], "values": {"band_gap_eV": 0.0}, "structure": {"cell": {"a": 7.39, "c": 30.052}, "sites": [["La", "18f", 0, 0.3259, 0.0558], ["Se", "3a", 0, 0, 0], ["Br", "6c", 0, 0, 0.3333], ["Br", "18f", 0.0001, 0.3355, 0.8832]], "relaxed_in": "r²SCAN+rVV10", "starting_structure": "a calculated one from the Alexandria database"}, "ground_state": {"method": "r²SCAN+rVV10", "program": "dft", "energy_above_hull_meV_per_atom": 53, "band_gap_eV": 0.0, "magnetic_order": "none"}, "run_times": {"this_property": ["HSE06 single point with band energies (15 atoms, 32 k-points, bands at 4 k-points): 86 s on 16 vCPUs (Intel Xeon)."]}}